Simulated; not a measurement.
{"film": "amorphous In–Ga oxide (In:Ga = 1:5)", "defect": "one or two trapped holes", "series": "Trapped holes in amorphous In–Ga oxide (In:Ga = 1:5), from site to site", "method": "Plane-wave PAW DFT in our DFT code, at the one k-point (¼, ¼, ¼) and at the film's own fixed lattice. r²SCAN found the structures, with the middle of a smooth cutoff at 330 eV in the searches and then at 540 eV. HSE06, DD-PBE0 and HISS are single points at those structures, at 510 eV. DD-PBE0 has 1/ε∞ = 0.298 of exact exchange, by the film's calculated ε∞, and HISS is a double range-separated hybrid. An even number of electrons was relaxed without spin, and then tested for a lower magnetic state in r²SCAN, but not in the hybrids. \"HSE06, relaxed\" is no single point, but has each structure converged again in HSE06. At each charge DFT relaxed starting structures about the site. Where a first round of those gave a form of the wanted sort, with an even number of electrons, a learned potential proposed more. The lowest form of that sort was taken, which needn't be the lowest in the cell. Where hops were searched, it then settled, step by step, into any lower minimum that it reaches with its charge kept, either over less than 0.2 eV or, if that minimum is no hop away, by a way no higher than its lowest hop. The film wasn't annealed about it. No atom comes or goes, and charge 0 is the perfect film. At +2 two O are bonded, as a peroxide. The first starts lay within about 3.5 Å of the chosen O, and were followed wherever they relaxed to. At +1 one hole is trapped, within 4.2 Å of the chosen O, and may lie on other atoms. A single hole counts as trapped if two atoms have at least 0.45 of its spin in r²SCAN, by Hirshfeld's moments. r²SCAN tends to spread a hole, and to distort the film too little about it. It may find none where a hybrid would, and the hybrids' single points may bind one too weakly. That, or a missed form, would make the correlation energy U too low. So a hole was also relaxed in HSE06 directly, with the metals pushed back from one O near the defect, and the spin set there. It began from r²SCAN's lowest minimum, or from the form with no hole, and r²SCAN's starts may include its result. In \"HSE06, relaxed\", levels and comparisons between sites take the lower of the two forms, unless that hole went over 4.2 Å away. Where it's over 0.1 eV the lower, those comparisons leave out the other methods' values that involve this charge, as a film's means always do. They leave out those values in every method where HSE06's hole didn't stay at the defect, and r²SCAN's lies over 0.2 eV above one that spread or went elsewhere. A formation energy has the Fermi level at the same method's conduction edge and has Kumagai and Oba's correction for a charge's images. A level (q/q′) is the Fermi level at which those charges' lowest forms tie. Unless they say otherwise, levels are counted from the same method's conduction edge in the perfect cell, with its atoms at rest, so a positive one is in the band. The valence edge is that cell's highest filled level, and a level under it means that the holes would rather be in the band. Two charges' forms may lie at different places, and what is calculated from both then includes the energy of that move. The edges are from a 2×2×2 mesh through Γ. Electrons that spread over more than a quarter of the atoms are the band's, and give no value. Atoms' charges and spins, lengths and harmonic wavenumbers are r²SCAN's, the last with all but the defect's own atoms held. A free energy adds the ideal gases, those atoms' modes and an O₂'s spin states, less the chosen O's three modes for each O of the film that those atoms include or replace, and no other change in the film's vibrations or edges. To see whether the glass itself had relaxed, each of r²SCAN's forms was undone and relaxed, which can miss a gain. A form one hop away wasn't, and may include one. It's the end of a hop that was recorded, and others may end lower. In, Ga and Zn count as bonded to O, F or N within 2.65, 2.35 and 2.5 Å, and to Cl within 0.35 more. Two anions are bonded within 2.1 Å, or 2.3 with Cl. A metal's count of O leaves out an added O₂. Its bond to O is broken or made if it passes that length by 0.15 Å on both sides. Coordinates are in Å from the middle of the defect's anions, or from the O that has most of a lone hole, as are a form's distances to the chosen site and to other forms. The film's change leaves out any atom that is added or taken out, with its bonds.", "film's_making": "The film is modelled by 8 cubic, periodic and stoichiometric cells of 180 atoms, with no surface and no hydrogen of their own. A learned potential cooled each from a melt, at 10 K/ps from 1,900 to 700 K, at no pressure. r²SCAN relaxed the cells to zero pressure, though a cube keeps a shear stress of about 1 GPa, and aged them: it put a vacancy (neutral, and +2) or a proton at each O, or a hydride beside each metal atom, relaxed, undid that and relaxed again, and kept any form that was over 0.04 eV lower with no O–O or metal–metal bond. A wider search can still find lower ones. A sputtered or ALD film isn't made so, and its structure may differ.", "known_errors": "At 30 sites of ten such defects in three compositions, r²SCAN's search was repeated with up to twice the starts and other random shakes. Of their 55 forms, 51 kept their energy within 0.05 eV. The other four differed by 0.3 to 0.5 eV (20 to 35% of r²SCAN's mean gap), two each way, so a search can miss a lower form. In cells four times as large, relaxed again in r²SCAN at the lower cutoff and with no new search, 55 formation energies moved by 0.13 eV, and 39 levels by 0.12 (root mean squares; both about 9% of that gap). Those of charged added O, of two holes and of two trapped electrons moved by up to 0.5. One lone hole spread further there. At the same structures, 16 r²SCAN levels differed in VASP by 0.04 eV, and 47 formation energies by 0.08 (root mean squares; 3 and 6% of that gap). From each method's conduction edge, 27 two-electron levels of added O, and of N, F or Cl in an O's place, lay on average 0.60 eV higher in r²SCAN than in the RPA with G₀W₀'s edge, and 0.42 higher in HSE06 (20 and 14% of G₀W₀'s gap). DD-PBE0's and HISS's differed from the RPA's by 2 and 4% of it (root mean squares).", "lab_check": "No energy or level of this defect in an amorphous film was compared with a measurement, so those and their trends with composition are unchecked. We found no sound measured energy of a peroxide of In, Ga or Zn. In crystals, the enthalpies of making Li₂O₂, SrO₂ and BaO₂ from their metals' oxides and O₂ were compared with measured ones, at 298 K and with r²SCAN's harmonic modes. HSE06's were too high by 0.29 eV for each added O (a root mean square; 49% of their size), which misses our bar of 0.2 eV, DD-PBE0's by 49%, HISS's by 41% and r²SCAN's by 27%. HSE06's changes between metals were off by 17% of the measured changes, within our bar of 50%. In crystalline β-Ga₂O₃ a spin resonance is put down to a hole that traps itself on one O, though that is disputed. r²SCAN's search found none there, which is a miss. HSE06's direct relaxation was added after that, and so doesn't count, but traps one, with its level 0.14 eV (3% of the gap) over the valence edge. HSE06's gap of amorphous InGaZnO₄ is 21% under measured ones, and DD-PBE0's and HISS's are 8 to 9% over.", "cell": {"atoms": "In12 Ga60 O108", "side_Å": 13.13, "film's_density_g/cm³": 5.5}, "site": "cell 6, site 138, an O that was chosen for having the largest share of its cell's highest filled level in r²SCAN", "that_O_in_the_perfect_film": {"its_metals_(and_how_many_O_each_has)": "Ga at 1.77 Å (4 O), Ga at 1.81 Å (4 O)", "Bader_charge_e": -1.3, "electron's_potential_energy_over_the_mean_at_O_eV": 1.44, "atoms_within_3.5_Å_of_it_xyz": "O 0.00 0.00 0.00; Ga -1.02 -0.09 -1.44; Ga 1.40 -1.15 -0.04; Ga 1.09 0.81 2.14; O 1.43 -1.05 1.83; O 1.97 1.79 0.64; O 0.28 0.14 -2.75; O -0.26 2.18 1.85; O -1.79 -1.78 -1.43; O -1.77 -1.45 1.88; O -2.50 1.00 -1.40; O 2.87 -0.54 -0.92; Ga 0.53 3.07 0.37; O 0.13 2.79 -1.50; O 1.25 -2.88 -0.79; Ga -0.12 -1.75 2.72; Ga 1.11 1.77 -2.66"}, "cell's_gap_eV": {"r²SCAN": 1.68, "HSE06": 2.79, "DD-PBE0": 3.98, "HISS": 3.78, "HSE06, relaxed": 2.84}, "calculated_static_permittivity_in_the_correction": 11.8, "charges": [{"charge": "+2", "starting_structures": "50, of which 3 shared their charge with a band, or had no bond to hold it", "it_is": "a peroxide ion", "bonds": ["O–O at 1.473 Å"], "its_anions": [{"atom": "O", "its_metals_(and_how_many_O_each_has)": "Ga at 1.97 Å (4 O), Ga at 2.00 Å (5 O)", "Bader_charge_e": -0.67}, {"atom": "O", "its_metals_(and_how_many_O_each_has)": "Ga at 1.99 Å (5 O), In at 2.27 Å (6 O)", "Bader_charge_e": -0.71}], "from_the_chosen_site_Å": 1.97, "film's_change": {"furthest_move": "O by 1.25 Å", "move_over_0.5_Å": "4 O, 2 Ga and 1 In", "bonds_broken": "2 In–O and 2 Ga–O", "bonds_made": "1 In–O and 3 Ga–O"}, "atoms_within_3.5_Å_xyz": "O 0.46 0.52 0.26; O -0.46 -0.52 -0.26; Ga 0.07 1.96 -1.07; Ga 2.33 0.05 0.65; Ga 0.01 -2.21 -1.19; In -1.53 -1.53 1.47; O 1.72 1.31 -1.80; O -1.49 2.48 -0.35; O 2.38 -1.74 0.13; O -0.64 -0.26 2.93; Ga -2.80 1.20 -0.11; O -0.37 -3.04 0.46; O -2.78 0.36 1.50; O 0.45 -1.17 -2.94; O 2.19 0.29 2.46; O -2.98 -0.07 -1.45; O -0.79 1.39 -2.92", "its_own_atoms'_wavenumbers_cm⁻¹": [901, 499, 406, 354, 283, 248], "formation_energy_eV": {"r²SCAN": 3.51, "HSE06": 3.95, "DD-PBE0": 4.99, "HISS": 4.91, "HSE06, relaxed": 3.99}, "of_which_the_images'_correction_in_r²SCAN_eV": 0.47}, {"charge": "+1", "starting_structures": "11", "atoms_with_at_least_0.1_of_the_hole's_spin": [{"atom": "O", "its_metals_(and_how_many_O_each_has)": "Ga at 1.85 Å (4 O), Ga at 1.89 Å (4 O)", "Bader_charge_e": -0.93, "spin": 0.57}, {"atom": "O", "its_metals_(and_how_many_O_each_has)": "Ga at 1.90 Å (5 O), Ga at 1.99 Å (5 O), Ga at 2.03 Å (5 O)", "Bader_charge_e": -1.16, "spin": 0.29, "from_the_first_Å": 2.4}], "from_the_chosen_site_Å": 0.08, "film's_change": {"furthest_move": "O by 0.31 Å"}, "atoms_within_3.5_Å_xyz": "O 0.00 0.00 0.00; Ga -1.09 -0.07 -1.50; Ga 1.43 -1.24 0.02; O 1.77 1.53 0.55; O 1.34 -1.10 1.86; Ga 1.06 0.74 2.28; O 0.29 0.11 -2.69; O -1.72 -1.80 -1.32; O -0.28 2.10 1.94; O -1.75 -1.44 1.88; O -2.56 0.99 -1.31; O 2.86 -0.63 -0.89; Ga 0.44 3.01 0.44; O 0.08 2.72 -1.44; O 1.22 -2.94 -0.73; Ga 1.11 1.76 -2.62; Ga -0.16 -1.83 2.80", "formation_energy_eV": {"r²SCAN": 1.72, "HSE06": 2.19, "DD-PBE0": 2.73, "HISS": 2.75, "HSE06, relaxed": 2.21}, "of_which_the_images'_correction_in_r²SCAN_eV": 0.12, "the_hole_as_it_relaxed_in_HSE06_directly,_with_that_method's_lengths_and_spins": {"atoms_with_at_least_0.1_of_the_hole's_spin": [{"atom": "O", "its_metals_(and_how_many_O_each_has)": "Ga at 1.88 Å (4 O), Ga at 1.92 Å (4 O)", "spin": 0.75}, {"atom": "O", "its_metals_(and_how_many_O_each_has)": "Ga at 1.88 Å (5 O), Ga at 1.96 Å (5 O), Ga at 2.02 Å (5 O)", "spin": 0.14, "from_the_first_Å": 2.48}], "from_the_chosen_site_Å": 0.12, "from_the_other_charges'_forms_Å": {"+2": 1.9}, "film's_change": {"furthest_move": "O by 0.32 Å"}, "formation_energy_eV": {"HSE06, relaxed": 2.21}}}], "between_the_charges'_forms_in_r²SCAN_Å": {"+2 and +1": 2.0}, "levels_from_the_conduction_edge_eV": {"(+2/0)": {"r²SCAN": -1.75, "HSE06": -1.98, "DD-PBE0": -2.49, "HISS": -2.46, "HSE06, relaxed": -1.99}, "(+2/+1)": {"r²SCAN": -1.79, "HSE06": -1.76, "DD-PBE0": -2.25, "HISS": -2.16, "HSE06, relaxed": -1.78}, "(+1/0)": {"r²SCAN": -1.72, "HSE06": -2.19, "DD-PBE0": -2.73, "HISS": -2.75, "HSE06, relaxed": -2.21}}, "those_levels_over_the_valence_edge_eV": {"(+2/0)": {"r²SCAN": -0.08, "HSE06": 0.82, "DD-PBE0": 1.49, "HISS": 1.33, "HSE06, relaxed": 0.85}, "(+2/+1)": {"r²SCAN": -0.11, "HSE06": 1.03, "DD-PBE0": 1.73, "HISS": 1.62, "HSE06, relaxed": 1.06}, "(+1/0)": {"r²SCAN": -0.04, "HSE06": 0.6, "DD-PBE0": 1.25, "HISS": 1.03, "HSE06, relaxed": 0.64}}, "correlation_energy_U,_the_second_electron's_level_less_the_first's_eV": {"r²SCAN": 0.07, "HSE06": -0.43, "DD-PBE0": -0.48, "HISS": -0.6, "HSE06, relaxed": -0.42}, "notes": ["In r²SCAN the level (+2/0) is under the valence edge, so that charge's holes would rather be in the band.", "In r²SCAN the level (+2/+1) is under the valence edge, so that charge's holes would rather be in the band.", "In r²SCAN the level (+1/0) is under the valence edge, so that charge's holes would rather be in the band."], "note_on_the_runs": "A run of rough relaxations has up to four, with the time of all and the steps of the longest.", "run_times": ["rough r²SCAN relaxations of a search, in our DFT code, 33 runs (180 atoms): 75 to 3,604 s each on 4 vCPUs (AMD EPYC, Intel Xeon).", "relaxations with a learned potential, and not DFT (180 atoms): 6 s on one shared H100.", "r²SCAN relaxation and single point, in our DFT code, 4 runs (180 atoms): 201 to 719 s each on 8 vCPUs (AMD EPYC, Intel Xeon).", "single points in HSE06, DD-PBE0, HISS, with the search for lower states, in our DFT code, 3 runs (180 atoms): 42 to 140 s each on one H100.", "HSE06 relaxation and single point, in our DFT code, 4 runs (180 atoms): 25 to 83 s each on one H100.", "r²SCAN force constants by finite differences, in our DFT code, 2 runs (180 atoms): 214 to 367 s each on 8 vCPUs (AMD EPYC).", "single points in r²SCAN, HSE06, DD-PBE0, HISS, with the search for lower states, in our DFT code (180 atoms): 153 s on one H100.", "single points in HSE06, with the search for lower states, in our DFT code (180 atoms): 43 s on one H100."]}